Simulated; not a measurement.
{"formula": "Rb4OBrCl", "space_group": "Cmcm", "property": "orbital make-up of the electronic states", "method": {"name": "r²SCAN+rVV10, with Löwdin's projections of the states", "program": "our DFT code", "known_error": "In our tests on 61 crystals, our DFT code and VASP agreed within 0.05 eV on a centre and 1 point on a share nine times in ten, but another choice of orbitals often changes a share by 10 to 60% of itself, and typically moves a centre by 0.1 eV, or by 0.3 for an early metal's d and 0.7 for a metal's p."}, "notes": ["Our DFT code projects the states on free atoms' orbitals, made orthogonal by Löwdin's method, and our own script averages over energy, so counts and shares are approximate.", "A shell's centre is the mean energy of the middle 80% of its filled states, over all its element's atoms, and its marks are the means around their 10% and 90% points. Its count includes its share of the bonds, so a formally empty shell has one too.", "What a shell has below the lowest energy that is counted, as in the 2s bands of N, O and F, is left out, so its count can be short.", "Energies are from the valence-band top, and states are counted down to −12 eV, or −17 for Rb 4p. A shell may have gaps between its marks, so its centre is a mean and needn't be a level. Weight in a distant band can pull a mark far out, and the centre too.", "The shares of the highest filled and the lowest empty state are means over any states that are degenerate with them. Those within 0.3 eV can differ, since a flatter band nearby can outweigh that state.", "These states are calculated without spin–orbit coupling, which would split Br 4p and Rb 4p."], "caution": "Some of these results are doubtful; see the notes after them.", "values": {"filled_shells": {"Rb 4p": {"electrons_per_atom": 6.0, "centre_eV": -11.95, "lower_mark_eV": -12.6, "upper_mark_eV": -11.0}, "O 2p": {"electrons_per_atom": 5.4, "centre_eV": -0.66, "lower_mark_eV": -1.0, "upper_mark_eV": -0.1}, "Br 4p": {"electrons_per_atom": 5.7, "centre_eV": -4.26, "lower_mark_eV": -4.5, "upper_mark_eV": -4.1}, "Cl 3p": {"electrons_per_atom": 5.8, "centre_eV": -4.37, "lower_mark_eV": -4.5, "upper_mark_eV": -4.2}}, "shares_within_0.3_eV_of_the_valence_band_top_percent": {"O 2p": 92, "the rest": 8}, "shares_within_0.3_eV_of_the_conduction_band_bottom_percent": {"O 2p": 1, "Br 4p": 1, "Cl 3p": 1, "the rest": 97}, "shares_of_the_highest_filled_state_percent": {"O 2p": 93, "the rest": 7}, "shares_of_the_lowest_empty_state_percent": {"the rest": 100}}, "structure": {"cell": {"a": 7.56, "b": 16.817, "c": 7.569}, "sites": [["Rb", "4c", 0, 0.089, 0.25], ["Rb", "4c", 0, 0.4045, 0.25], ["Rb", "8d", 0.25, 0.25, 0], ["O", "4c", 0, 0.2471, 0.25], ["Br", "4c", 0, 0.6072, 0.25], ["Cl", "4c", 0, 0.888, 0.25]], "relaxed_in": "r²SCAN+rVV10", "starting_structure": "a calculated one from the Alexandria database"}, "ground_state": {"method": "r²SCAN+rVV10", "program": "our DFT code", "energy_above_hull_meV_per_atom": 35, "magnetic_order": "none"}, "notes_on_the_results": {"notes": ["The highest energy at which Rb 4p holds most of the states is −10.79 eV, and the next band begins 6.20 eV above that.", "The rest of the states lies in shells that aren't named, such as most elements' outer s, or in no orbital, as between the atoms. At the conduction-band bottom it is so large that the named shells are a poor description. Most metals' empty p shells aren't projected on, so their neighbours' counts and shares take in part of that weight.", "The remaining notes are on the crystal's structure and ground state.", "At its size, the gap in r²SCAN+rVV10 is typically 20 to 40% too narrow, by our tests, and can be under half the real one."]}, "run_times": {"this_property": ["Our DFT code, r²SCAN+rVV10 single point with density of states (14 atoms, 100 k-points, 8×8×8 k-mesh for the density of states): 72 s on 16 vCPUs (Intel Xeon)."]}}